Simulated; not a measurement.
{"formula": "Mg2HgS3", "space_group": "Fdd2", "property": "point defect", "of": {"defect": "Hg vacancy"}, "method": {"name": "HSE06 supercell at one k-point, with the atoms held where r²SCAN left them after a search in PBEsol, and corrected for its size", "program": "VASP 6.6.1, with our DFT code for the band gap and the permittivities, and pydefect 0.10.1 for the correction", "known_error": "This sort of defect wasn't checked systematically, but donors' levels deeper than 0.1 eV were 0.3 eV from measured ones on average, and anion vacancies' 0.5 eV; it binds localised holes less deeply than our study in r²SCAN, by up to 2 eV in the widest gaps."}, "notes": ["Charges from +4 to −2 were calculated, in a supercell of 72 atoms whose images lie 11.5 Å apart. There, at one mean-value k-point, away from Γ, VASP relaxed 45 defect structures with PBEsol, and then, with r²SCAN, the best at each charge that the defect held. A relaxation stops, often at its first step in the second functional, once it is predicted to gain under 4 meV more in the first or 8 meV in the second, and that gain is counted. One that runs out of steps may have up to 50 meV left. The size correction (after Kumagai and Oba) uses a static permittivity of 9.1 to 9.9 by axis.", "The remaining notes are on the crystal's structure and ground state.", "The gap in r²SCAN is typically 20 to 30% too narrow, by our tests."], "caution": "Some of these results are doubtful; see the notes after them.", "structure": {"cell": {"a": 8.116, "b": 24.353, "c": 11.504}, "sites": [["Mg", "8a", 0, 0, 0], ["Mg", "8a", 0, 0, 0.4986], ["Mg", "16b", 0.0015, 0.1657, 0.4978], ["Hg", "16b", 0.0004, 0.3312, 0.4989], ["S", "16b", 0, 0.2455, 0.3684], ["S", "16b", 0.0102, 0.0811, 0.875], ["S", "16b", 0.0092, 0.4173, 0.8775]], "relaxed_in": "r²SCAN", "starting_structure": "a calculated one from the Alexandria database"}, "values": {"stable_charges": null, "transition_levels": null}, "ground_state": {"method": "r²SCAN", "program": "our DFT code", "energy_above_hull_meV_per_atom": 34, "magnetic_order": "none"}, "notes_on_the_results": {"notes": ["VASP then ran HSE06 on eight of the defect's structures and on the perfect cell, with the atoms held. Those are the states that were stable in r²SCAN or might become so, and the hybrid hasn't tested any other charge. The valence-band top is the perfect cell's highest level, moved by r²SCAN's step from its k-point to the true top, and the gap of 2.7 eV is HSE06's by our DFT code. These values leave out spin–orbit coupling, which hardly changes the ground state's gap.", "Its levels in HSE06 aren't settled, since not every run finished soundly.", "Counting from the valence-band top, the study from r²SCAN's energies, in the same gap, has (+4/+2) at 0.23 eV; (+2/−1) unsettled at 0.92 eV; (−1/−2) at 1.61 eV. That study's energy at a charge of −1 isn't plain r²SCAN's, whose self-interaction tends to spread a carrier. The trapped hole's energy is taken from its orbital, as calculated in the same structure without that carrier.", "These further numbers aren't settled. By HSE06's own states, at +4, +3, +2, +1, 0, −1 and −2, (+4/+2) lies 0.31 eV above the valence-band top, the metastable (−1/−2) lies 1.02 eV above the valence-band top, (+2/0) lies 1.05 eV above the valence-band top and (0/−2) lies 1.32 eV above the valence-band top."]}, "run_times": {"this_property": ["Our DFT code, r²SCAN single point (24 atoms, 25 k-points): 18 s on 4 vCPUs (AMD EPYC).", "Our DFT code, HSE06 single point (24 atoms, 25 k-points): 1.7 min on 32 vCPUs (AMD EPYC).", "Our DFT code, r²SCAN single point with band energies (24 atoms, 32 k-points, bands at 4 k-points): 32 s on 4 vCPUs (AMD EPYC).", "Our DFT code, r²SCAN DFPT Γ-point phonons, permittivity and Born charges with their ground state (24 atoms, 32 k-points, further k-points of its own for the field's response): 3.4 min on 16 vCPUs (AMD EPYC).", "pydefect, finite-size charge corrections, 53 runs: 2 to 5 s each on 4 vCPUs, summing to 2.6 min.", "Its runs, timed or not, include those on the perfect crystal, and the semilocal search for the defect's structures."]}}